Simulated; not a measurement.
{"formula": "Ti7S12", "space_group": "P-1", "property": "plasma frequency and Fermi velocity", "method": {"name": "r²SCAN", "program": "The DFT code and BoltzTraP2 26.3.1", "known_error": "In our tests on 28 metals, its plasma frequencies missed the measured ones by 13% in the median and were mostly too high, most of all in the magnets Fe and FeSn, at 1.7 and 2.6 times the measured."}, "notes": ["BoltzTraP2 interpolated the bands from 1236 irreducible k-points. The sums over the Fermi surface are at 300 K, without spin–orbit coupling. The plasma frequency is Drude's, unscreened. All electrons are taken to have one mean free path λ, which isn't calculated. Correlations that make electrons heavier are left out."], "values": {"plasma_frequency_eV": 1.83, "rms_fermi_velocity_1e5_m_per_s": 2.34, "resistivity_times_mean_free_path_1e-16_ohm_m2": 36.6, "lowest_plasma_frequency_eV": 0.59, "highest_plasma_frequency_eV": 2.56, "resistivity_times_mean_free_path_along_best_axis_1e-16_ohm_m2": 19.5, "resistivity_times_mean_free_path_along_worst_axis_1e-16_ohm_m2": 267}, "structure": {"cell": {"a": 6.853, "b": 9.041, "c": 11.763, "alpha": 80.47, "beta": 89.82, "gamma": 79.03}, "sites": [["Ti", "1a", 0, 0, 0], ["Ti", "1d", 0.5, 0, 0], ["Ti", "2i", 0.0776, 0.666, 0.4999], ["Ti", "2i", 0.17, 0.3221, 0.9987], ["Ti", "2i", 0.2517, 0.0013, 0.5023], ["Ti", "2i", 0.3198, 0.7244, 0.7339], ["Ti", "2i", 0.3333, 0.6689, 0.0058], ["Ti", "2i", 0.4193, 0.3377, 0.4979], ["S", "2i", 0.0302, 0.8634, 0.6269], ["S", "2i", 0.0605, 0.7518, 0.1228], ["S", "2i", 0.109, 0.5835, 0.8789], ["S", "2i", 0.1316, 0.4733, 0.3777], ["S", "2i", 0.2001, 0.1965, 0.62], ["S", "2i", 0.2292, 0.0821, 0.1214], ["S", "2i", 0.2722, 0.9142, 0.8745], ["S", "2i", 0.2984, 0.8024, 0.3841], ["S", "2i", 0.3674, 0.5211, 0.6288], ["S", "2i", 0.3999, 0.4134, 0.1254], ["S", "2i", 0.437, 0.2486, 0.8768], ["S", "2i", 0.4617, 0.1372, 0.3732]], "relaxed_in": "r²SCAN", "starting_structure": "a calculated one from the Materials Project"}, "ground_state": {"method": "r²SCAN", "program": "dft", "energy_above_hull_meV_per_atom": 0, "magnetic_order": "none"}, "notes_on_the_results": {"notes": ["The plasma frequency is 2.56 eV at 16° from [1−10], 1.78 along [110] and 0.59 normal to the ab plane, with a root mean square of 1.83. On their own k-mesh, these sums have 0.43 states per eV and atom at the Fermi level.", "The resistivity times λ is 19.5 × 10⁻¹⁶ Ω m² at 13° from [1−10], 37.1 at 3° from [110] and 267 normal to the ab plane, with a harmonic mean of 36.6."]}, "run_times": {"this_property": ["r²SCAN single point with band energies, 8 runs (38 atoms, 72 k-points): from 32 s (bands at 61 k-points) to 4.1 min (bands at 618 k-points) on 16 vCPUs (AMD EPYC), summing to 19 min.", "BoltzTraP2, band interpolation and Boltzmann transport, 4 runs (38 atoms, 14 bands): from 3 s (61 irreducible k-points) to 10 s (1,236 irreducible k-points) on 4 vCPUs (AMD EPYC), summing to 20 s.", "Together these used 5.0 vCPU-hours."]}}